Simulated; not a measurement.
{"formula": "Ho5Ir2", "space_group": "C2/c", "property": "plasma frequency and Fermi velocity", "method": {"name": "r²SCAN", "program": "Our DFT code and BoltzTraP2 26.3.1", "known_error": "In our tests on 28 metals, its plasma frequencies missed the measured ones by 13% in the median and were mostly too high, most of all in the magnets Fe and FeSn, at 1.7 and 2.6 times the measured."}, "notes": ["BoltzTraP2 interpolated the bands from 3550 irreducible k-points. The sums over the Fermi surface are at 300 K, without spin–orbit coupling. The plasma frequency is Drude's, unscreened. All electrons are taken to have one mean free path λ, which isn't calculated. Correlations that make electrons heavier are left out.", "The remaining notes are on the crystal's structure and ground state.", "Ho is calculated as trivalent, with its 4f electrons held in the core, so their moment and levels are left out. Its PAW file is pslibrary's, regenerated with an added f projector that was set by agreement with VASP.", "The ground state's values with spin–orbit coupling are our DFT code's without it, plus the changes that VASP finds in r²SCAN, since our DFT code can't add it with our PAW files that hold 4f electrons in the core."], "structure": {"cell": {"a": 15.54, "b": 6.467, "c": 7.128, "beta": 96.81}, "sites": [["Ho", "4e", 0, 0.0693, 0.25], ["Ho", "8f", 0.0917, 0.3806, 0.9175], ["Ho", "8f", 0.22, 0.0648, 0.319], ["Ir", "8f", 0.1094, 0.2182, 0.5723]], "relaxed_in": "r²SCAN", "starting_structure": "a calculated one from the Materials Project"}, "values": {"plasma_frequency_eV": 1.98, "rms_fermi_velocity_1e5_m_per_s": 2.12, "resistivity_times_mean_free_path_1e-16_ohm_m2": 29.3, "lowest_plasma_frequency_eV": 1.71, "highest_plasma_frequency_eV": 2.2, "resistivity_times_mean_free_path_along_best_axis_1e-16_ohm_m2": 24.5, "resistivity_times_mean_free_path_along_worst_axis_1e-16_ohm_m2": 36.6}, "ground_state": {"method": "r²SCAN", "program": "our DFT code", "energy_above_hull_meV_per_atom": 0, "magnetic_order_without_4f_moments": "none"}, "notes_on_the_results": {"notes": ["The plasma frequency is 2.20 eV at 7° from the normal to the ab plane, 1.99 along b and 1.71 at 7° from a, with a root mean square of 1.98. On their own k-mesh, these sums have 0.85 states per eV and atom at the Fermi level.", "The resistivity times λ is 24.5 × 10⁻¹⁶ Ω m² at 9° from the normal to the ab plane, 29.1 along b and 36.6 at 9° from a, with a harmonic mean of 29.3."]}, "run_times": {"this_property": ["Our DFT code, r²SCAN single point with band energies, 13 runs (14 atoms, 144 k-points): from 19 s (bands at 65 k-points) to 78 s (bands at 888 k-points) on 16 vCPUs (AMD EPYC), summing to 11 min.", "BoltzTraP2, band interpolation and Boltzmann transport, 4 runs (14 atoms): from 3 s (9 bands, 65 irreducible k-points) to 9 s (10 bands, 1,274 irreducible k-points) on 4 vCPUs (AMD EPYC), summing to 21 s.", "BoltzTraP2, band interpolation and Boltzmann transport (14 atoms, 10 bands, 3,550 irreducible k-points): 32 s on 32 vCPUs (Intel Xeon).", "Together these used 3.3 vCPU-hours."]}}